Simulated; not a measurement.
{"formula": "Tl2CrPuS4", "space_group": "P2/m", "property": "band gap", "method": {"name": "HSE06, without phonons or spin–orbit coupling", "program": "dft", "known_error": "We have no test on such magnets, and in our tests on four magnetic dioxides of actinides HSE06 missed the measured gap by 0.3 eV on average."}, "notes": ["The least direct gap is taken within one spin.", "Spin–orbit coupling, which is left out, may narrow or close this gap.", "In our tests on 202 insulators with thallium, it took 0.15 eV off the gap in the median, and up to 1.0.", "HSE06 can open a false gap in a magnetic chalcogenide, pnictide or intermetallic compound of V, Cr, Fe, Co or Ni that is really a metal, or make a real gap far too wide: in one of our tests three times the measured one.", "HSE06 with spin–orbit coupling isn't set up here for magnets.", "Coordinates of k are in the reciprocal axes of the conventional cell.", "The remaining notes are on the crystal's structure and ground state.", "A partly filled 5f shell has several states in r²SCAN, and a calculation can end in one that is up to 0.1 eV per atom above the lowest, with another gap and another ranking of the magnetic orders.", "r²SCAN puts the filled 5f levels of plutonium too high and the empty ones too low, which can close a gap, and then makes its magnetic order unreliable.", "Without a U, r²SCAN can turn an insulating sulfide or selenide with moments into a metal, as r²SCAN did GaV₄S₈ in our tests, though most such metals had no gap in HSE06 either.", "r²SCAN can give a metal moments that are too large, or that the real one lacks, and can choose the wrong order."], "caution": "The crystal's structure or ground state is in some doubt; see the notes after the results.", "values": {"band_gap_eV": 0.3, "gap_type": "indirect", "valence_top_at": "zone-boundary point k = (0, 0, 0.5)", "conduction_bottom_at": "zone-boundary point k = (0.5, 0.5, 0)", "least_direct_gap_eV": 0.6, "least_direct_gap_at": "zone-boundary point k = (0, 0, 0.5)", "band_gap_with_spin_orbit_eV": null}, "structure": {"cell": {"a": 6.666, "b": 3.885, "c": 7.76, "beta": 106.43}, "sites": [["Tl", "1a", 0, 0, 0], ["Tl", "1e", 0.5, 0.5, 0], ["Cr", "1f", 0, 0.5, 0.5], ["Pu", "1g", 0.5, 0, 0.5], ["S", "2m", 0.2015, 0, 0.6791], ["S", "2n", 0.2422, 0.5, 0.3058]], "relaxed_in": "r²SCAN", "starting_structure": "a calculated one from the Alexandria database"}, "ground_state": {"method": "r²SCAN", "program": "dft", "energy_above_hull_meV_per_atom": 82, "band_gap_eV": 0.0, "band_gap_with_spin_orbit_eV": 0.0, "magnetic_order": "ferromagnetic"}, "notes_on_the_results": {"notes": ["Both edges belong to the majority spin.", "The remaining notes are on the crystal's structure and ground state.", "The ground state's moments on plutonium are the spins alone, without the orbital moments that spin–orbit coupling brings. The real moments on plutonium, and their order, may be quite different, or they may vanish.", "Spin–orbit coupling takes the ground state's density of states at the Fermi level from 0.15 to 0.20 per eV per atom."]}, "run_times": {"this_property": ["HSE06 single point with band energies, 3 runs (8 atoms, 80 k-points, spin-polarised): from 7.0 min (bands at 5 k-points) to 17 min (bands at 13 k-points) on 16 vCPUs (Intel Xeon), summing to 37 min.", "PBEsol+U single point, 6 runs (8 atoms, 18 k-points, spin-polarised): 11 to 16 s each on 4 vCPUs (Intel Xeon), summing to 81 s.", "PBEsol+U search for the lowest filling of the orbitals (8 atoms, 18 k-points, spin-polarised, light settings): 1.9 min on 4 vCPUs (Intel Xeon).", "Together these used 10 vCPU-hours."]}}